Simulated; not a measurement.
{"what": "the N 1s and Al 2p XPS lines at a defect", "defect": "a dangling bond on N, backed by two Ga and one Al", "place": "1.1 Å into the Al₀.₂₅Ga₀.₇₅N from interface 2, the N face, (000-1), of Al₀.₂₅Ga₀.₇₅N under SiO₂", "stack": "SiO₂ on the polar faces of Al₀.₂₅Ga₀.₇₅N", "series": ["XPS lines: the dangling bonds of one stack, in a stack of SiO₂ on the polar faces of Al₀.₂₅Ga₀.₇₅N"], "model": "The clean cell has 266 atoms and is 11.5 × 11.5 Å in the plane. It repeats 12 Å of Al₀.₂₅Ga₀.₇₅N and 13 Å of amorphous SiO₂, with no vacuum. In the plane the Al₀.₂₅Ga₀.₇₅N has r²SCAN's lattice constant of GaN (a = 3.184 Å). About a quarter of each plane's cations are Al, at random, but its band edges are an ordered alloy's. The film is one small, fully bonded network of about 2.3 g/cm³, which stands in for the glass. Interface 1 has nine Ga–O and three Al–O bonds to the film. Interface 2 has seven N–Si and four N–Ga bonds to the film, with four Ga atoms in the film beside it. Both faces' bonding was chosen by counting electrons, to fill every bond and to offset the crystal's polarisation. The cell has one threefold Al atom and three threefold O atoms. The cell began with the bonds of a model of SiO₂ on the polar faces of GaN. That is one of 48 networks that were annealed by switching bonds under a model of springs, with six H atoms on chosen sorts of site. The learned potential PET-MAD relaxed the lowest, and r²SCAN chose among eight for a low energy, a clean gap, a small field in the channel and a usual density. The cell was aged until 47 anneals and pushes with PET-MAD proposed nothing that r²SCAN put 0.01 eV lower. r²SCAN then relaxed its atoms and its period. A real interface has many local structures, and this is only one.", "method": "XPS binding energies by ΔSCF in VASP 6.6.1, with plane waves to 420 eV and PAW potentials, in the screened hybrid HSE06, the meta-GGA r²SCAN and the GGA PBEsol, each self-consistent. A binding energy is the total energy with one core electron taken from one atom, less the ground state's, with the atoms held. The valence electrons relax about the hole. The hole is spherical and has no spin, and the other core electrons are frozen, so there are no multiplets, spin–orbit splittings, satellites or widths. The structures were relaxed beforehand in our DFT code's HSE06. The runs have the one k-point (¼, ¼, ¼). The electron leaves the cell, and the hole's periodic images are removed by this study's own solution of Komsa and Pasquarello's model, with the layers' calculated optical permittivities. That leaves a lone hole at its nearest interface, with the thick layer on each side going on for ever, and with any layer of under 8.5 Å between them as it is. No layer has free carriers. The defect has the lowest form that a search found near its site, from starts that were built by rule or proposed by learned potentials. It's named as it was built, and its bonds show what it became. Only a few of the added and near atoms have a hole. Most near ones were picked for a bond to an added atom or for the largest change of their potential in our DFT code, so they aren't typical. Each charge has the spin that a search for lower electronic states found in our DFT code, and keeps it with the hole. Of the charges that stayed at the defect, those given are up to three that HSE06 has lowest as the Fermi level crosses the gap of Al₀.₂₅Ga₀.₇₅N, with the one at its top, and the neutral one of a bare O vacancy. None under −4 was tried, and those over +4 only for some impurities and added protons. The defect's own images are removed by that model too, with static permittivities, and its cell is lined up with the clean stack at the far atoms. The PAW files are Al_GW, Ga_d, H, N, O and Si_GW. VASP's warning from BRMIX comes once, as a charged cell's run starts from neutral atoms' densities, and is harmless there. Where mixing didn't settle, a run went on by direct minimisation, and any error from FEXCP is that first try's.", "known_errors": "Against measurements, this study's HSE06 values (r²SCAN's at metals) were off on average by 0.32 eV (28.4%) in 55 shifts of atoms at interfaces or defects (with the right sign in 50 of the 51 of 0.3 eV or more), 0.33 eV (12.1%) in 16 shifts between layers (with the right sign in 16 of the 16 of 0.3 eV or more) and 0.42 eV (42% of a typical shift of 1 eV) in 38 lines counted from another element's or from a metal's Fermi level. Our marks are 25% with nine right signs in ten for each of the first two groups, and 0.5 eV for the third. By those, the first misses. Without GeO₂'s values, whose miss led us to change Ge's PAW file, the first group was 0.29 eV (26.6%) off, and the first misses. 49 more measured values have no calculated one. A measured peak's assignment to a bonding is itself often inferred, and some were measured on another shell, as Ga's and Ge's 3d. As a test of the frozen core, HSE06's shifts between gas molecules were set against all-electron ΔSCF in PySCF: N 1s was, on average over 5 shifts, 0.07 eV (2%) off; Al 2p was, on average over 2 shifts, 0.15 eV (12%) off. In r²SCAN, a cell of twice the area moved six shifts in three clean stacks by up to 0.04 eV (4% of a shift of 1 eV), and a 4 × 4 mesh of k-points by up to 0.01. A shift between two layers includes this model's interface dipole. Its error can only be judged from the band offsets, which have the functional's own error too. In our DFT code's HSE06 its barrier for holes from Al₀.₂₅Ga₀.₇₅N into amorphous SiO₂, at its (0001) face, is 2.27 eV (70%) under one laboratory's measurement. Over this study's defects the size checks average 0.02, 0.03 and 0.07 eV at charges 0, ±1 and ±2 (about 9, 3 and 6% of the initial-state changes), though far-reaching forms have none. At ±3 and ±4, where few have one, the correction for the defect's images averages 0.4 eV (25%). No higher charge has one, so those are the least sure. ", "notes": ["An unpaired electron splits the lines of the atoms that it lies on, and the values are of the mean.", "No value is given where it wasn't run, as r²SCAN's hole had drawn electrons into an empty level. That is so in HSE06 for N2 in charge 0.", "No value is given where the hole pulls an empty level under the filled ones, and draws electrons into it, which sudden photoemission need not do. That is so in r²SCAN and PBEsol for N2 in charge 0 and Al16 in charge 0."], "conventions": "A shift is positive where the binding energy is higher, and counts from a layer's mean line in the clean stack: N 1s and Al 2p from that of the Al₀.₂₅Ga₀.₇₅N. A mean line is that of the layer's regular inner atoms, with their mean initial state and the mean screening of up to three of them. A shift's initial-state part is that of the core's Kohn–Sham level in the ground state, and its final-state part is the rest, which comes from how the hole is screened. Each binding energy is calculated as a difference from the same line in a gas, and put on an absolute scale by the measured N 1s at 405.56 eV in NH₃ (as given in Huang, J. Chem. Theory Comput., 20, 7990, 2024) and Al 2p at 79.33 eV in Al(C₅H₇O₂)₃ (as given in Schaaf, Lawrence Berkeley Laboratory preprint LBL-4176, 1975, on an old scale that is probably about 0.2 eV low). A shift uses no measured value. The valence edge of Al₀.₂₅Ga₀.₇₅N is its bulk's, at the layer's middle in the clean stack, in each functional's own bands, and a crystal's includes spin–orbit coupling. Its distance from this cell's last filled level is our DFT code's, with r²SCAN's for PBEsol. A measurement from the Fermi level is higher by that level's height over the edge. An IAO charge is an atom's charge in our DFT code's intrinsic atomic orbitals, in HSE06, without the hole. Atoms keep their numbers in the clean stack. A depth counts from the plane that divides two layers, which an interface's own atoms can lie on either side of. Interface 1 is the metal face, (0001), of Al₀.₂₅Ga₀.₇₅N under SiO₂. Interface 2 is the N face, (000-1), of Al₀.₂₅Ga₀.₇₅N under SiO₂. Added atoms follow the last. A change is an atom's binding energy with the defect, less its own in the clean stack. Places in Å count from the defect's centre, with z across the layers. A size check is what a cell of twice the area, relaxed again, would add to a line's initial-state part, going by the potential at that atom in our DFT code's HSE06. The values don't include it.", "mean_lines_of_the_clean_stack": [{"line": "Al 2p", "layer": "Al₀.₂₅Ga₀.₇₅N", "inner_atoms": 12, "of_which_a_hole_counts_in_the_mean": 1, "shift_eV": "the zero", "Al 2p binding energy from the valence edge of Al₀.₂₅Ga₀.₇₅N, eV": {"HSE06": 71.51, "r²SCAN": 72.07, "PBEsol": 72.4}, "standard_deviation_of_their_initial_state_shifts_in_PBEsol_eV": 0.14, "slope_of_the_layer's_initial_state_shifts_along_z_in_PBEsol_eV_per_nm": -0.15, "part of the line that is screening by the other layers, in the continuum model, eV": 0.05}, {"line": "N 1s", "layer": "Al₀.₂₅Ga₀.₇₅N", "inner_atoms": 45, "of_which_a_hole_counts_in_the_mean": 1, "shift_eV": "the zero", "N 1s binding energy from the valence edge of Al₀.₂₅Ga₀.₇₅N, eV": {"HSE06": 394.99, "r²SCAN": 395.46, "PBEsol": 395.95}, "standard_deviation_of_their_initial_state_shifts_in_PBEsol_eV": 0.16, "slope_of_the_layer's_initial_state_shifts_along_z_in_PBEsol_eV_per_nm": -0.15, "part of the line that is screening by the other layers, in the continuum model, eV": 0.05}], "the_same_atoms_in_the_clean_stack": [{"atom": "N2", "place": "0.9 Å into the Al₀.₂₅Ga₀.₇₅N from interface 2", "bonds_angstrom": {"H175": 1.024, "Al16": 1.893, "Ga18": 1.934, "Ga28": 1.946}, "iao_charge": -0.88, "N 1s shift, eV": {"HSE06": 0.92, "r²SCAN": 0.95, "PBEsol": 0.84}, "parts_of_PBEsol's_shift_eV": {"initial_state": 0.15, "final_state": 0.69}}, {"atom": "Al16", "place": "1.5 Å into the Al₀.₂₅Ga₀.₇₅N from interface 2", "bonds_angstrom": {"N9": 1.854, "N31": 1.862, "N1": 1.884, "N2": 1.893}, "iao_charge": 1.1, "Al 2p shift, eV": {"HSE06": -0.07, "r²SCAN": -0.07, "PBEsol": -0.06}, "parts_of_PBEsol's_shift_eV": {"initial_state": -0.23, "final_state": 0.17}}], "with_the_defect": [{"charge": "0", "net_spin_moment_mu_B": 1, "hirshfeld_spins_in_dft's_HSE06": {"N2": 0.75}, "Fermi levels at which our DFT code's HSE06 has it lowest of the charges that stayed at the defect, in eV over the valence edge of Al₀.₂₅Ga₀.₇₅N where that layer comes nearest, in a gap of 3.72 eV": [0.0, 1.74], "place": "1.1 Å into the Al₀.₂₅Ga₀.₇₅N from interface 2", "atoms_with_a_hole": [{"atom": "N2", "which": "0.0 Å from the defect's centre", "place": "1.1 Å into the Al₀.₂₅Ga₀.₇₅N from interface 2", "bonds_angstrom": {"Al16": 1.877, "Ga18": 1.917, "Ga28": 1.926}, "bond_angles_degrees": [115, 117, 118], "iao_charge": -0.62, "size_check_eV": 0.0}, {"atom": "Al16", "which": "1.9 Å from the defect's centre", "place": "1.5 Å into the Al₀.₂₅Ga₀.₇₅N from interface 2", "bonds_angstrom": {"N9": 1.847, "N31": 1.868, "N1": 1.876, "N2": 1.877}, "iao_charge": 1.1, "Al 2p shift, eV": {"HSE06": -0.14}, "change_eV": {"HSE06": -0.07}, "size_check_eV": 0.0}], "near_atoms_angstrom": {"N2": [0.0, 0.0, 0.0], "Al16": [-0.44, -1.78, 0.41], "Ga18": [1.79, 0.58, 0.36], "Ga28": [-1.37, 1.32, 0.28], "Ga47": [0.01, 0.04, 2.87], "N31": [-0.4, -1.77, 2.28], "N43": [-1.34, 1.3, 2.23], "N33": [1.79, 0.6, 2.31], "O167": [-0.35, -1.87, -2.41], "N1": [0.87, -2.99, -0.17], "N9": [-2.14, -2.27, -0.12], "N3": [-0.86, 3.05, -0.35], "N4": [3.11, -0.71, -0.1], "N10": [-3.11, 0.76, -0.37], "N5": [2.27, 2.32, -0.34], "O162": [0.87, 1.95, -2.66], "H176": [3.21, -0.68, -1.12]}, "PBEsol's initial-state changes of the near atoms' lines, with no hole, eV": {"N2 1s": 0.37, "Al16 2p": -0.12, "Ga18 2p": -0.06, "Ga28 2p": -0.05, "Ga47 2p": -0.01, "N31 1s": 0.03, "N43 1s": 0.06, "N33 1s": 0.02, "O167 1s": -0.03, "N1 1s": -0.05, "N9 1s": -0.06, "N3 1s": -0.03, "N4 1s": -0.02, "N10 1s": -0.02, "N5 1s": -0.02, "O162 1s": -0.1}}, {"charge": "−1", "net_spin_moment_mu_B": 0, "Fermi levels at which our DFT code's HSE06 has it lowest of the charges that stayed at the defect, in eV over the valence edge of Al₀.₂₅Ga₀.₇₅N where that layer comes nearest, in a gap of 3.72 eV": [1.75, 3.72], "place": "1.0 Å into the Al₀.₂₅Ga₀.₇₅N from interface 2", "atoms_with_a_hole": [{"atom": "N2", "which": "0.0 Å from the defect's centre", "place": "1.0 Å into the Al₀.₂₅Ga₀.₇₅N from interface 2", "bonds_angstrom": {"Al16": 1.792, "Ga18": 1.838, "Ga28": 1.846}, "bond_angles_degrees": [114, 116, 117], "iao_charge": -0.99, "N 1s shift, eV": {"HSE06": -1.97, "r²SCAN": -1.9, "PBEsol": -1.83}, "parts_of_PBEsol's_shift_eV": {"initial_state": -2.03, "final_state": 0.2}, "change_eV": {"HSE06": -2.89, "r²SCAN": -2.84, "PBEsol": -2.67}, "parts_of_PBEsol's_change_eV": {"initial_state": -2.18, "final_state": -0.49}, "size_check_eV": -0.01}, {"atom": "Al16", "which": "1.8 Å from the defect's centre", "place": "1.5 Å into the Al₀.₂₅Ga₀.₇₅N from interface 2", "bonds_angstrom": {"N2": 1.792, "N9": 1.872, "N31": 1.887, "N1": 1.903}, "iao_charge": 1.08, "Al 2p shift, eV": {"HSE06": -1.25, "r²SCAN": -1.22, "PBEsol": -1.16}, "parts_of_PBEsol's_shift_eV": {"initial_state": -1.29, "final_state": 0.13}, "change_eV": {"HSE06": -1.19, "r²SCAN": -1.15, "PBEsol": -1.1}, "parts_of_PBEsol's_change_eV": {"initial_state": -1.06, "final_state": -0.04}, "size_check_eV": -0.01}], "near_atoms_angstrom": {"N2": [0.0, 0.0, 0.0], "Al16": [-0.42, -1.68, 0.47], "Ga18": [1.7, 0.57, 0.39], "Ga28": [-1.3, 1.27, 0.32], "Ga47": [0.01, 0.06, 2.86], "N31": [-0.41, -1.78, 2.36], "N43": [-1.36, 1.33, 2.31], "N33": [1.81, 0.62, 2.38], "N1": [0.85, -2.96, -0.13], "N9": [-2.12, -2.24, -0.06], "N3": [-0.86, 3.06, -0.29], "N4": [3.11, -0.69, -0.04], "N10": [-3.1, 0.79, -0.32], "O167": [-0.35, -1.96, -2.53], "N5": [2.27, 2.33, -0.29], "H176": [3.19, -0.65, -1.05], "O162": [0.89, 1.99, -2.66]}, "PBEsol's initial-state changes of the near atoms' lines, with no hole, eV": {"N2 1s": -2.18, "Al16 2p": -1.06, "Ga18 2p": -0.99, "Ga28 2p": -0.97, "Ga47 2p": -0.56, "N31 1s": -0.62, "N43 1s": -0.68, "N33 1s": -0.7, "N1 1s": -0.5, "N9 1s": -0.5, "N3 1s": -0.51, "N4 1s": -0.53, "N10 1s": -0.52, "O167 1s": -0.79, "N5 1s": -0.52, "O162 1s": -0.66}}], "agreement_of_the_functionals_on_the_changes": {"margin": 0.1, "all methods": {"on_each_atom's_sign": {"agree": 2, "disagree": 0}, "on_each_pair's_order": {"agree": 1, "disagree": 0}}, "r²SCAN against HSE06": {"on_each_atom's_sign": {"agree": 2, "disagree": 0}, "on_each_pair's_order": {"agree": 1, "disagree": 0}, "mean_difference": 0.045, "mean_absolute_difference_as_percent_of_the_mean_size": 2.2, "mean_absolute_difference_in_changes_between_atoms_as_percent_of_their_mean_size": 0.6}, "PBEsol against HSE06": {"on_each_atom's_sign": {"agree": 2, "disagree": 0}, "on_each_pair's_order": {"agree": 1, "disagree": 0}, "mean_difference": 0.155, "mean_absolute_difference_as_percent_of_the_mean_size": 7.6, "mean_absolute_difference_in_changes_between_atoms_as_percent_of_their_mean_size": 7.6}}, "median minutes for one hole on 32 CPUs, with each functional starting from the last one's orbitals": {"PBEsol": 5.7, "r²SCAN": 5.6, "HSE06": 48.4}, "run_times": ["single points of the ground state in VASP, in PBEsol, then r²SCAN, then HSE06, 3 runs (265 to 266 atoms): 3,289 to 7,323 s each on 32 vCPUs (AMD EPYC, Intel Xeon).", "single points with a core hole in VASP, in PBEsol, then r²SCAN, then HSE06, 7 runs (265 to 266 atoms): 2,586 to 8,482 s each on 32 vCPUs (AMD EPYC, Intel Xeon).", "single points with a core hole in VASP, in PBEsol, then r²SCAN (265 atoms): 2,076 s on 32 vCPUs (AMD EPYC)."]}